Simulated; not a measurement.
{"formula": "C14H11Cl3N4O2", "space_group": "P-1", "property": "Bader charges", "method": {"name": "r²SCAN+rVV10, with Bader's analysis of the density", "program": "our DFT code", "known_error": "In our tests on over 100 crystals, our DFT code's and VASP's mean charges of an element differed by 0.01 e in the median, and by about 0.3 e at most, in perchlorates, where our DFT code's match a calculation with all the electrons."}, "notes": ["Sites are numbered by element in the order of the structure's list, and are given only where an element's atoms differ by 0.05 e or more.", "A Bader charge is not an oxidation state: in a salt it's usually smaller, and in an alloy it also counts how the atoms share the space.", "Our own script averages the atoms' charges, and gives any maximum of the density on a bond between two like atoms of a non-metal or metalloid to those atoms.", "The remaining notes are on the crystal's structure and ground state.", "In a crystal of molecules, the gap in r²SCAN+rVV10 was typically 35 to 45% narrower than by G₀W₀ in our tests."], "values": {"mean_charges_e": {"C": 0.51, "H": 0.09, "O": -1.23, "N": -1.26, "Cl": -0.22}, "charges_of_unlike_sites_e": {"C1": 0.05, "C2": 0.03, "C3": 1.25, "C4": 0.41, "C5": 1.02, "C6": 0.33, "C7": 0.07, "C8": -0.01, "C9": 1.43, "C10": 0.33, "C11": 0.03, "C12": 0.02, "C13": 1.93, "C14": 0.3, "H1": 0.15, "H2": 0.08, "H3": 0.08, "H4": 0.08, "H5": 0.1, "H6": 0.08, "H7": 0.06, "H8": 0.11, "H9": 0.09, "H10": 0.05, "H11": 0.09, "N1": -1.19, "N2": -1.28, "N3": -1.34, "N4": -1.24, "Cl1": -0.24, "Cl2": -0.15, "Cl3": -0.26}, "mean_basin_volumes_Å3": {"C": 8.5, "H": 6.0, "O": 17.4, "N": 12.5, "Cl": 29.1}}, "structure": {"cell": {"a": 8.325, "b": 8.498, "c": 11.395, "alpha": 72.43, "beta": 70.25, "gamma": 80.63}, "sites": [["C", "2i", -0.0136, 0.463, 0.3335], ["C", "2i", -0.0107, 0.6125, 0.3579], ["C", "2i", 0.0786, 0.2592, 0.0612], ["C", "2i", 0.0965, 0.9062, 0.7798], ["C", "2i", 0.1314, 0.8786, 0.8947], ["C", "2i", 0.1293, 0.1942, 0.2794], ["C", "2i", 0.1347, 0.3652, 0.2907], ["C", "2i", 0.1448, 0.671, 0.3381], ["C", "2i", 0.1943, 0.0074, 0.661], ["C", "2i", 0.3024, 0.911, 0.023], ["C", "2i", 0.2885, 0.4317, 0.2696], ["C", "2i", 0.2962, 0.5811, 0.2927], ["C", "2i", 0.3712, 0.0411, 0.7908], ["C", "2i", 0.4479, 0.1722, 0.5625], ["H", "2i", 0.0599, 0.1175, 0.3735], ["H", "2i", 0.1298, 0.3215, 0.6034], ["H", "2i", 0.1487, 0.7865, 0.3589], ["H", "2i", 0.1859, 0.8757, 0.1018], ["H", "2i", 0.2584, 0.1367, 0.2506], ["H", "2i", 0.3498, 1.0195, 0.0281], ["H", "2i", 0.4004, 0.8092, 0.0295], ["H", "2i", 0.4183, 0.6278, 0.2742], ["H", "2i", 0.4086, 0.1782, 0.4796], ["H", "2i", 0.4423, 0.2962, 0.5739], ["H", "2i", 0.4218, 0.8828, 0.4494], ["O", "2i", 0.17, 0.0419, 0.5551], ["O", "2i", 0.4976, 0.0964, 0.7917], ["N", "2i", 0.0224, 0.7763, 0.9943], ["N", "2i", 0.0416, 0.1864, 0.1896], ["N", "2i", 0.2638, 0.9469, 0.9019], ["N", "2i", 0.3307, 0.0701, 0.6766], ["Cl", "2i", 0.2128, 0.6044, 0.6379], ["Cl", "2i", 0.2429, 0.3832, 0.9795], ["Cl", "2i", 0.4836, 0.3264, 0.2109]], "relaxed_in": "r²SCAN+rVV10", "starting_structure": "a measured one from the Crystallography Open Database"}, "ground_state": {"method": "r²SCAN+rVV10", "program": "our DFT code", "energy_above_hull_meV_per_atom": 285, "magnetic_order": "none"}, "notes_on_the_results": {"notes": ["The remaining notes are on the crystal's structure and ground state.", "Its volume ends 6% smaller than in the measured structure from which it began. The calculation leaves out thermal and zero-point expansion."]}, "run_times": {"this_property": ["Our DFT code, r²SCAN+rVV10 single point with Bader charges (68 atoms, 72 k-points): 39 s on 16 vCPUs (AMD EPYC)."]}}